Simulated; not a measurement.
{"material": "amorphous SiO₂/largely crystalline HfO₂ with an oxide layer of 75% Ce and 25% Lu", "family": "dipole layers between amorphous silica and largely crystalline hafnia", "design": {"dopant": "Lu", "codopant": "Ce", "share": 75}, "added_cations_1e14_per_cm2": {"Ce": 5.44, "Lu": 1.81}, "method": "Learned potentials made this structure. NEP89 quenched the two films, and PET-MAD relaxed them, and then, with every mass set to 25 u, melted the middle of the stack at 5000 K, held it at 3200 K for 4.5 ps, cooled it to 1400 K in 9 ps and then to 100 K, and relaxed it. r²SCAN at 500 eV (PAW, Γ point, dipole correction) then relaxed it for up to 12 steps, towards 0.12 eV/Å. Atoms tagged 0 stayed where the potentials put them, and those tagged 2 moved as one body. The undoped stacks' and crystalline oxides' values were calculated beforehand in the DFT code, with the same PAW files. A threshold shift is the vacuum step of a blank, which is the same stack with a layer of HfO₂, less this stack's.", "check_against_measurements": "This method missed its check: for six elements, differences between mean shifts were 0.32 V off, where 0.25 was allowed and predicting no change gives 0.44. That supports a large change's direction, and not its size. The other quantities are unchecked. No measured shift was compared for Ce. No measured shift was compared for Lu.", "limits": "There is no silicon channel, gate metal or fixed charge, and the layer was put at the interface by hand. The potentials have no explicit long-range electrostatics. PET-MAD's energies favour large dipoles more than r²SCAN's do, so it probably exaggerates differences between layers. The slab's free faces can set its gap. The melt's height is fixed by an assumed volume for each oxide, which the added thickness mostly repeats.", "note": "This is one small glass. Its step scatters from glass to glass by 0.6 to 1.2 V, depending on the layer, so only the mean of many is a prediction. A state's shares are as the DFT code divides it among the atoms, and another division would give other shares.", "zero_of_the_shifts": "The blank only adds HfO₂ to HfO₂, which should shift nothing, yet its vacuum step lies 0.26 ± 0.05 V from that of the stack with no layer, for an unknown cause. So the zero of these shifts is unsure by about that much, and those from the blank were mostly more negative than the measured ones.", "threshold_shift_of_all_cells_V": {"mean": -0.427, "standard_error": 0.062, "cells": 127, "mean_from_the_stack_with_no_layer": -0.159}, "r2SCAN": {"vacuum_step_hafnia_less_silica_eV": -1.442, "slab_gap_eV": 1.231, "highest_filled_state_shares": {"Si": 0.0, "O": 0.95, "Hf": 0.04, "Lu": 0.0, "Ce": 0.01}, "lowest_empty_state_shares": {"Si": 0.0, "O": 0.04, "Hf": 0.0, "Lu": 0.0, "Ce": 0.96}, "threshold_shift_V": -0.252, "largest_force_left_eV_per_angstrom": 0.886, "dopants": {"Ce": {"effective_coordination_number": 5.18, "oxygen_bond_angstrom": 2.231, "share_of_its_oxygens_on_Si": 0.36, "share_of_its_oxygens_on_Hf": 0.64}, "Lu": {"effective_coordination_number": 5.28, "oxygen_bond_angstrom": 2.22, "share_of_its_oxygens_on_Si": 0.82, "share_of_its_oxygens_on_Hf": 0.36}}, "Si_O_Si_bridges": 38, "oxygens_on_one_Si": 20, "O_O_bonds": 0}, "structure_from_the_learned_potentials": {"cell_angstrom": [10.5, 10.5, 29.0], "elements": "Si O O O O O Si O O O O O Si Si O Si O O O Si O O O Si O Si Si Si O O Si Si O Si Si Si O O O Si Si O Si O O Si O O O O O Si O Si O O O O Si O Si O Si O O O O O O O O O O O O O O O Hf Hf O O O O O Hf Hf Hf Hf O O O O O O O Hf O Hf Hf O Hf O Hf Hf O O O O O Hf O O O O O O Hf O O O Hf O O Hf Hf O Hf O O Hf O Hf Hf O Hf O O O O O O Hf Hf Lu Ce Ce Ce Lu Ce O O O O O O O O O O O Ce O O O Ce O", "tags": "11011111001111111000010010000111011000100000100000101010101000101110011111122212122121211121221121222221222111211212211212111112221221221112221111111111111111111111111", "positions_angstrom": [[0.483, 1.76, 11.471], [10.309, 0.693, 12.505], [5.498, 1.942, 7.595], [4.44, 0.27, 11.722], [7.273, 1.334, 11.955], [9.476, 10.455, 17.812], [2.306, 6.527, 9.269], [1.55, 6.055, 16.663], [8.62, 5.064, 6.496], [3.021, 6.167, 7.802], [1.897, 1.083, 11.02], [4.289, 4.518, 15.057], [0.133, 10.48, 16.65], [7.027, 2.759, 12.712], [4.255, 5.238, 12.417], [9.068, 8.096, 12.508], [5.83, 6.04, 10.52], [2.45, 4.68, 5.593], [6.457, 4.384, 7.824], [3.416, 8.642, 6.056], [3.221, 0.674, 7.235], [8.438, 5.908, 8.921], [1.993, 8.897, 6.852], [6.089, 3.212, 6.773], [9.173, 8.431, 10.93], [8.752, 9.887, 7.118], [2.376, 6.126, 6.287], [6.188, 8.374, 7.607], [5.011, 3.895, 5.77], [4.018, 1.748, 9.687], [3.57, 5.354, 13.873], [3.477, 1.439, 11.154], [9.232, 0.253, 5.818], [5.798, 5.22, 11.938], [1.1, 3.601, 13.823], [0.744, 7.982, 7.379], [3.233, 3.182, 7.588], [9.786, 8.64, 7.29], [1.038, 7.632, 8.932], [7.53, 5.58, 7.611], [8.826, 3.444, 6.397], [0.48, 1.343, 7.436], [0.002, 1.269, 5.876], [3.533, 9.895, 5.026], [1.396, 5.553, 10.118], [3.462, 3.5, 5.989], [7.404, 2.807, 5.925], [4.726, 8.61, 6.99], [8.807, 0.345, 8.437], [3.287, 2.171, 5.082], [9.297, 6.452, 12.468], [3.953, 1.818, 8.137], [10.061, 0.296, 15.149], [2.821, 0.724, 5.629], [0.635, 3.158, 12.298], [9.991, 2.781, 5.469], [1.377, 0.895, 17.086], [9.069, 2.975, 7.939], [5.085, 7.466, 10.362], [6.768, 6.92, 7.189], [9.789, 1.638, 8.496], [0.836, 6.633, 6.449], [0.283, 10.286, 13.766], [7.237, 9.408, 6.944], [5.293, 8.228, 11.774], [10.173, 1.896, 10.055], [1.958, 2.43, 14.502], [3.229, 7.18, 5.375], [1.272, 0.677, 5.115], [8.404, 3.486, 13.066], [6.093, 2.548, 14.024], [3.526, 7.326, 9.99], [0.834, 5.147, 20.071], [10.344, 4.031, 14.802], [6.169, 5.233, 20.086], [10.024, 5.315, 23.925], [1.966, 5.321, 23.964], [7.534, 3.573, 22.156], [4.965, 3.573, 19.782], [0.818, 0.065, 23.545], [3.843, 8.759, 20.27], [10.061, 3.564, 21.967], [1.968, 8.814, 23.964], [8.786, 5.25, 20.289], [4.768, 5.327, 23.906], [10.034, 0.208, 19.83], [3.399, 8.819, 22.429], [2.348, 5.397, 18.651], [5.737, 3.484, 15.881], [3.618, 5.315, 20.313], [4.77, 1.826, 23.907], [6.425, 8.663, 19.736], [10.06, 7.067, 21.968], [4.809, 7.071, 21.947], [0.874, 1.899, 19.745], [1.324, 9.938, 19.6], [8.652, 5.322, 22.452], [8.94, 1.86, 20.326], [8.651, 1.822, 22.452], [0.819, 7.067, 23.546], [7.537, 7.074, 22.156], [6.059, 0.075, 23.539], [4.768, 8.824, 23.903], [7.508, 5.129, 18.547], [0.82, 3.566, 23.546], [2.28, 0.067, 22.146], [4.808, 3.57, 21.951], [4.729, 1.634, 16.002], [6.283, 3.726, 11.619], [6.493, 6.785, 18.087], [6.061, 3.574, 23.539], [3.553, 3.652, 18.276], [3.788, 6.9, 18.292], [7.208, 5.324, 23.969], [0.682, 8.917, 16.602], [2.283, 3.57, 22.149], [10.024, 8.823, 23.924], [10.287, 5.067, 16.632], [9.543, 6.396, 15.332], [1.97, 1.816, 23.964], [9.171, 8.782, 20.149], [6.061, 7.074, 23.536], [9.092, 3.936, 17.976], [6.117, 3.785, 17.886], [8.504, 5.209, 14.054], [10.162, 3.519, 19.703], [6.229, 2.032, 19.976], [3.4, 1.819, 22.432], [7.211, 1.826, 23.974], [7.533, 0.076, 22.157], [2.407, 1.967, 18.468], [7.208, 8.826, 23.97], [3.399, 5.322, 22.432], [5.054, 10.122, 16.387], [2.28, 7.07, 22.145], [8.651, 8.825, 22.45], [1.088, 3.772, 17.961], [3.598, 1.916, 20.241], [7.386, 4.608, 15.614], [4.807, 0.072, 21.951], [10.028, 1.816, 23.92], [10.059, 0.063, 21.965], [5.115, 7.037, 19.789], [10.096, 6.882, 19.884], [9.877, 6.468, 10.252], [2.549, 8.874, 18.389], [5.441, 0.188, 19.799], [7.664, 8.565, 17.824], [5.739, 7.937, 14.047], [1.779, 7.789, 15.158], [5.062, 10.011, 14.296], [3.694, 6.949, 14.248], [5.941, 8.435, 9.264], [7.634, 8.669, 13.058], [6.647, 5.92, 13.173], [9.165, 6.568, 18.062], [10.271, 8.733, 13.458], [3.861, 0.289, 18.129], [6.512, 10.414, 17.771], [1.303, 7.251, 19.026], [1.865, 10.041, 14.025], [6.586, 10.004, 11.445], [3.426, 8.876, 16.242], [3.584, 2.56, 12.291], [1.984, 5.007, 13.74], [3.72, 1.261, 14.009], [6.406, 8.547, 16.005]]}, "structure_after_r2SCAN": {"cell_angstrom": [10.5, 10.5, 29.0], "elements": "Si O O O O O Si O O O O O Si Si O Si O O O Si O O O Si O Si Si Si O O Si Si O Si Si Si O O O Si Si O Si O O Si O O O O O Si O Si O O O O Si O Si O Si O O O O O O O O O O O O O O O Hf Hf O O O O O Hf Hf Hf Hf O O O O O O O Hf O Hf Hf O Hf O Hf Hf O O O O O Hf O O O O O O Hf O O O Hf O O Hf Hf O Hf O O Hf O Hf Hf O Hf O O O O O O Hf Hf Lu Ce Ce Ce Lu Ce O O O O O O O O O O O Ce O O O Ce O", "tags": "11011111001111111000010010000111011000100000100000101010101000101110011111122212122121211121221121222221222111211212211212111112221221221112221111111111111111111111111", "positions_angstrom": [[0.591, 1.486, 11.355], [10.37, 0.435, 12.381], [5.498, 1.942, 7.595], [4.502, -0.051, 11.504], [7.574, 1.19, 11.482], [9.982, 10.045, 17.579], [2.356, 6.502, 9.271], [1.774, 5.688, 16.385], [8.62, 5.064, 6.496], [3.021, 6.167, 7.802], [1.981, 0.752, 10.957], [4.585, 4.095, 14.805], [0.582, 10.079, 16.382], [7.397, 2.598, 12.263], [4.347, 4.851, 12.209], [9.122, 7.854, 12.372], [5.864, 5.902, 10.392], [2.45, 4.68, 5.593], [6.457, 4.384, 7.824], [3.416, 8.642, 6.056], [3.221, 0.674, 7.235], [8.428, 5.868, 8.912], [1.993, 8.897, 6.852], [6.089, 3.212, 6.773], [9.228, 8.27, 10.842], [8.752, 9.887, 7.118], [2.376, 6.126, 6.287], [6.188, 8.374, 7.607], [5.011, 3.895, 5.77], [3.992, 1.728, 9.7], [3.755, 4.929, 13.703], [3.542, 1.175, 11.108], [9.232, 0.253, 5.818], [5.893, 4.977, 11.732], [1.232, 3.221, 13.684], [0.744, 7.982, 7.379], [3.233, 3.182, 7.588], [9.786, 8.64, 7.29], [1.073, 7.601, 8.929], [7.53, 5.58, 7.611], [8.826, 3.444, 6.397], [0.48, 1.343, 7.436], [0.002, 1.269, 5.876], [3.533, 9.895, 5.026], [1.471, 5.464, 10.072], [3.462, 3.5, 5.989], [7.404, 2.807, 5.925], [4.726, 8.61, 6.99], [8.807, 0.345, 8.437], [3.287, 2.171, 5.082], [9.378, 6.232, 12.315], [3.953, 1.818, 8.137], [10.299, -0.084, 14.978], [2.821, 0.724, 5.629], [0.872, 2.864, 12.153], [9.991, 2.781, 5.469], [1.877, 0.515, 16.604], [9.069, 2.975, 7.939], [5.158, 7.362, 10.325], [6.768, 6.92, 7.189], [9.789, 1.638, 8.496], [0.836, 6.633, 6.449], [0.412, 9.95, 13.545], [7.237, 9.408, 6.944], [5.391, 7.946, 11.818], [10.27, 1.825, 10.017], [1.992, 2.026, 14.42], [3.229, 7.18, 5.375], [1.272, 0.677, 5.115], [8.742, 3.45, 12.468], [6.788, 2.382, 13.751], [3.573, 7.268, 10.025], [1.202, 4.659, 19.81], [10.402, 3.612, 14.554], [6.508, 4.716, 19.773], [10.396, 4.782, 23.61], [2.338, 4.788, 23.649], [7.907, 3.039, 21.841], [5.264, 3.07, 19.474], [1.19, -0.468, 23.23], [4.225, 8.206, 19.889], [10.433, 3.031, 21.652], [2.34, 8.281, 23.649], [9.14, 4.754, 19.96], [5.14, 4.794, 23.591], [10.577, -0.271, 19.55], [3.771, 8.286, 22.114], [2.649, 4.893, 18.351], [6.119, 3.128, 15.529], [3.971, 4.831, 19.979], [5.142, 1.293, 23.592], [6.852, 8.152, 19.454], [10.432, 6.533, 21.653], [5.181, 6.538, 21.632], [1.276, 1.511, 19.428], [1.931, 9.71, 19.0], [9.024, 4.789, 22.137], [9.36, 1.289, 20.007], [9.023, 1.289, 22.137], [1.191, 6.534, 23.231], [7.909, 6.541, 21.841], [6.432, -0.458, 23.224], [5.14, 8.291, 23.588], [7.779, 4.624, 18.211], [1.192, 3.033, 23.232], [2.652, -0.466, 21.831], [5.18, 3.037, 21.636], [5.128, 1.325, 15.653], [6.423, 3.518, 11.333], [6.86, 6.337, 17.795], [6.433, 3.04, 23.224], [3.714, 3.048, 18.07], [4.17, 6.338, 17.907], [7.58, 4.791, 23.654], [1.129, 8.518, 16.29], [2.655, 3.037, 21.834], [10.396, 8.29, 23.609], [10.448, 4.545, 16.45], [10.121, 6.065, 14.894], [2.342, 1.283, 23.649], [9.644, 8.288, 19.79], [6.433, 6.541, 23.221], [9.284, 3.338, 17.708], [6.319, 3.365, 17.538], [8.738, 4.898, 13.788], [10.451, 3.041, 19.415], [6.621, 1.621, 19.624], [3.772, 1.286, 22.117], [7.583, 1.293, 23.659], [7.905, -0.457, 21.842], [2.854, 1.193, 18.274], [7.58, 8.292, 23.655], [3.771, 4.788, 22.117], [5.616, 9.863, 16.117], [2.652, 6.536, 21.83], [9.023, 8.292, 22.135], [1.228, 3.53, 17.58], [4.039, 1.313, 19.989], [7.842, 4.411, 15.539], [5.18, -0.461, 21.636], [10.4, 1.283, 23.605], [10.431, -0.47, 21.65], [5.468, 6.535, 19.478], [10.501, 6.375, 19.582], [9.949, 6.326, 10.139], [3.066, 8.299, 17.869], [5.931, -0.291, 19.567], [8.082, 8.118, 17.59], [5.772, 7.505, 14.01], [1.595, 7.046, 14.764], [5.585, 9.798, 13.922], [3.777, 6.503, 14.122], [5.954, 8.373, 9.261], [7.755, 8.309, 13.087], [6.731, 5.576, 13.043], [9.551, 6.025, 17.721], [10.382, 8.414, 13.283], [4.41, -0.22, 17.832], [7.058, 10.012, 17.553], [1.7, 6.837, 18.75], [1.998, 9.673, 13.676], [6.533, 9.88, 11.897], [4.037, 8.713, 15.788], [3.71, 2.109, 12.4], [2.149, 4.597, 13.684], [3.603, 0.703, 14.036], [6.835, 8.193, 15.77]]}, "run_times": ["melt and quench of 2 cells with the learned potential PET-MAD, 64 runs (167 atoms): 2,022 to 11,481 s each on 4 vCPUs (AMD EPYC, Intel Xeon).", "r²SCAN relaxation, 128 runs (167 atoms): 419 to 11,751 s each on 16 vCPUs (AMD EPYC, Intel Xeon).", "HSE06 single point, 4 runs (167 atoms): 603 to 1,278 s each on 16 vCPUs (AMD EPYC, Intel Xeon)."]}